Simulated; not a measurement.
{"formula": "Na4Np3TaN8", "space_group": "R-3m", "property": "orbital make-up of the electronic states", "method": {"name": "r²SCAN, with Löwdin's projections of the states", "program": "our DFT code", "known_error": "In our tests on 61 crystals, our DFT code and VASP agreed within 0.05 eV on a centre and 1 point on a share nine times in ten, but another choice of orbitals often changes a share by 10 to 60% of itself, and typically moves a centre by 0.1 eV, or by 0.3 for an early metal's d and 0.7 for a metal's p."}, "notes": ["Our DFT code projects the states on free atoms' orbitals, made orthogonal by Löwdin's method, and our own script averages over energy, so counts and shares are approximate.", "A shell's centre is the mean energy of the middle 80% of its filled states, over all its element's atoms, and its marks are the means around their 10% and 90% points. Its count includes its share of the bonds, so a formally empty shell has one too.", "What a shell has below the lowest energy that is counted, as in the 2s bands of N, O and F, is left out, so its count can be short.", "Energies are from the Fermi level, and states are counted down to −12 eV. A shell may have gaps between its marks, so its centre is a mean and needn't be a level. Weight in a distant band can pull a mark far out, and the centre too.", "In reality the 5f states of Np are much changed by spin–orbit coupling and by correlation, which are left out, so their figures are only a rough guide.", "Densities of states are of both spins, and are converged to about 5%, except beside narrow peaks and in dips. Those at the Fermi level are averaged over about 0.1 eV, so beside a steep edge they take in its tail.", "The rest of the states lies in shells that aren't named, such as most elements' outer s, or in no orbital, as between the atoms. Most metals' empty p shells aren't projected on, so their neighbours' counts and shares take in part of that weight.", "The d shell of Np is wide enough to take in part of the neighbours' states, so its weight in the filled states and at the Fermi level can be too high.", "These states are calculated without spin–orbit coupling, which would split Ta 5d.", "The remaining notes are on the crystal's structure and ground state.", "A partly filled 5f shell has several states in r²SCAN, and a calculation can end in one that is up to 0.1 eV per atom above the lowest, with another gap and another ranking of the magnetic orders. In our tests, r²SCAN's volumes for metals with moments on uranium, plutonium or americium ran from 6% too small to 15% too large.", "The ground state's moments on neptunium are the spins alone, without the orbital moments that spin–orbit coupling brings. The real moments on neptunium, and their order, may be quite different, and in many such metals they vanish.", "DFT can miss strong correlation in the 5f bands of neptunium, so the real states at the Fermi level may be quite different.", "r²SCAN can give a metal moments that are too large, or that the real one lacks, and can choose the wrong order."], "caution": "The crystal's structure or ground state is in some doubt; see the notes after the results.", "values": {"filled_shells": {"Np 6d": {"electrons_per_atom": 1.8, "centre_eV": -3.99, "lower_mark_eV": -5.3, "upper_mark_eV": -2.3}, "Np 5f": {"electrons_per_atom": 3.8, "centre_eV": -1.76, "lower_mark_eV": -3.6, "upper_mark_eV": -0.5}, "Ta 5d": {"electrons_per_atom": 2.6, "centre_eV": -4.17, "lower_mark_eV": -5.1, "upper_mark_eV": -2.5}, "N 2p": {"electrons_per_atom": 3.9, "centre_eV": -3.32, "lower_mark_eV": -4.9, "upper_mark_eV": -1.8}}, "states_at_the_fermi_level_per_eV_per_atom": 0.13, "mean_states_per_eV_per_atom_in_ranges_from_the_fermi_level": {"−1.5 to 0 eV": 0.28, "−0.3 to 0 eV": 0.14, "0 to 0.3 eV": 0.18, "0 to 1.5 eV": 0.77}, "shares_at_the_fermi_level_percent": {"Np 5f": 69, "N 2p": 14, "Np 6d": 9, "Ta 5d": 4, "the rest": 4}, "states_at_the_fermi_level_per_eV_per_atom_of_its_element": {"Np 6d": 0.063, "Np 5f": 0.48, "Ta 5d": 0.087, "N 2p": 0.036}}, "structure": {"cell": {"a": 6.767, "c": 16.906}, "sites": [["Na", "3a", 0, 0, 0], ["Na", "9e", 0.5, 0, 0], ["Np", "9d", 0.5, 0, 0.5], ["Ta", "3b", 0, 0, 0.5], ["N", "6c", 0, 0, 0.2293], ["N", "18h", 0.1595, 0.8405, 0.5626]], "relaxed_in": "r²SCAN", "starting_structure": "a calculated one from the Alexandria database"}, "ground_state": {"method": "r²SCAN", "program": "our DFT code", "energy_above_hull_meV_per_atom": 39, "magnetic_order": "ferromagnetic", "kind_of_order_is_decided_in_this_method": false}, "notes_on_the_results": {"notes": ["Within 1.5 eV of the Fermi level the density of states, per eV and atom and averaged over about 0.1 eV, is highest (1.86) at +1.30 eV. It stays above half of that from +0.83 to +1.48 eV. Within 1.5 eV of the Fermi level it is lowest (0.13) at −0.05 eV.", "The remaining notes are on the crystal's structure and ground state.", "The magnetic order is undecided, since the lowest states are too close to rank with confidence.", "The ground state's bands, in r²SCAN, touch or overlap only slightly, and that functional can close a real gap."]}, "run_times": {"this_property": ["Our DFT code, r²SCAN single point with density of states (16 atoms, 7×7×7 k-mesh, 12×12×12 k-mesh for the density of states, spin-polarised): 53 s on 16 vCPUs (AMD EPYC)."]}}